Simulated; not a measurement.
{"material": "amorphous SiO₂/largely crystalline HfO₂ with an oxide layer of 75% Zr and 25% Sn", "family": "dipole layers between amorphous silica and largely crystalline hafnia", "design": {"dopant": "Zr", "codopant": "Sn", "share": 25}, "added_cations_1e14_per_cm2": {"Sn": 1.81, "Zr": 5.44}, "method": "Learned potentials made this structure. NEP89 quenched the two films, and PET-MAD relaxed them, and then, with every mass set to 25 u, melted the middle of the stack at 5000 K, held it at 3200 K for 4.5 ps, cooled it to 1400 K in 9 ps and then to 100 K, and relaxed it. r²SCAN at 500 eV (PAW, Γ point, dipole correction) then relaxed it for up to 12 steps, towards 0.12 eV/Å. Atoms tagged 0 stayed where the potentials put them, and those tagged 2 moved as one body. The undoped stacks' and crystalline oxides' values were calculated beforehand in the DFT code, with the same PAW files. A threshold shift is the vacuum step of a blank, which is the same stack with a layer of HfO₂, less this stack's.", "check_against_measurements": "This method missed its check: for six elements, differences between mean shifts were 0.32 V off, where 0.25 was allowed and predicting no change gives 0.44. That supports a large change's direction, and not its size. The other quantities are unchecked. No measured shift was compared for Sn. No measured shift was compared for Zr.", "limits": "There is no silicon channel, gate metal or fixed charge, and the layer was put at the interface by hand. The potentials have no explicit long-range electrostatics. PET-MAD's energies favour large dipoles more than r²SCAN's do, so it probably exaggerates differences between layers. The slab's free faces can set its gap. The melt's height is fixed by an assumed volume for each oxide, which the added thickness mostly repeats.", "note": "This is one small glass. Its step scatters from glass to glass by 0.6 to 1.2 V, depending on the layer, so only the mean of many is a prediction. A state's shares are as the DFT code divides it among the atoms, and another division would give other shares.", "zero_of_the_shifts": "The blank only adds HfO₂ to HfO₂, which should shift nothing, yet its vacuum step lies 0.26 ± 0.05 V from that of the stack with no layer, for an unknown cause. So the zero of these shifts is unsure by about that much, and those from the blank were mostly more negative than the measured ones. This layer's mean shift is negative from the blank and positive from the stack with no layer, so the calculation doesn't show which way it moves a threshold.", "threshold_shift_of_all_cells_V": {"mean": -0.15, "standard_error": 0.069, "cells": 124, "mean_from_the_stack_with_no_layer": 0.107}, "r2SCAN": {"vacuum_step_hafnia_less_silica_eV": -1.403, "slab_gap_eV": 3.558, "highest_filled_state_shares": {"O": 0.96, "Si": 0.0, "Hf": 0.04, "Sn": 0.0, "Zr": 0.0}, "lowest_empty_state_shares": {"O": 0.54, "Si": 0.05, "Hf": 0.01, "Sn": 0.31, "Zr": 0.09}, "threshold_shift_V": -0.524, "largest_force_left_eV_per_angstrom": 0.089, "dopants": {"Sn": {"effective_coordination_number": 4.44, "oxygen_bond_angstrom": 1.979, "share_of_its_oxygens_on_Si": 0.44, "share_of_its_oxygens_on_Hf": 0.22}, "Zr": {"effective_coordination_number": 4.91, "oxygen_bond_angstrom": 2.064, "share_of_its_oxygens_on_Si": 0.35, "share_of_its_oxygens_on_Hf": 0.58}}, "Si_O_Si_bridges": 41, "oxygens_on_one_Si": 14, "O_O_bonds": 0}, "structure_from_the_learned_potentials": {"cell_angstrom": [10.5, 10.5, 29.0], "elements": "O O O O Si O O Si Si Si O O Si O O O O Si Si O O O O O Si Si O Si O O O O O Si Si Si O Si Si Si Si O O O O O O Si O O O O O O O O O O Si Si Si O O Si O O Si O O O Si O O O O O Hf O O Hf O O O O Hf O O O O O O O Hf O Hf O Hf O O Hf O O Hf Hf Hf Hf O Hf Hf O O Hf O O Hf O O O O O O Hf Hf O Hf O O O O O Hf Hf Hf O O Hf O Hf O O Hf O O O O Sn O O Zr O O Zr O O O Zr O O O O Zr Sn Zr O O Zr O O", "tags": "101101000001100010010001011001010111111110001101100101011110111010010001211112222122122111112211122211121112211212122121211121121212222212211222111111111111111111111111", "positions_angstrom": [[2.016, 6.075, 10.651], [8.428, 9.501, 7.424], [1.214, 2.725, 9.618], [0.509, 2.019, 17.225], [6.46, 1.243, 5.948], [9.072, 6.896, 11.484], [7.334, 5.438, 5.665], [0.918, 10.482, 6.462], [5.293, 10.36, 8.193], [8.407, 6.592, 6.123], [3.147, 2.494, 6.031], [4.416, 7.645, 16.185], [7.735, 7.834, 11.324], [2.041, 4.934, 6.001], [6.105, 4.55, 7.915], [6.341, 0.931, 7.54], [4.74, 9.99, 9.723], [0.314, 2.493, 8.275], [7.405, 8.448, 8.12], [2.033, 10.193, 9.954], [0.814, 1.424, 7.184], [8.409, 8.034, 5.293], [5.873, 8.886, 7.731], [5.043, 5.286, 10.087], [0.693, 5.272, 6.869], [0.178, 8.109, 14.705], [1.126, 7.635, 15.944], [3.574, 0.929, 6.076], [9.287, 2.164, 8.668], [5.262, 2.7, 9.644], [3.861, 0.274, 7.552], [0.035, 9.733, 14.407], [2.281, 0.068, 5.564], [0.651, 9.604, 9.293], [3.345, 9.2, 10.118], [9.028, 5.279, 11.603], [7.846, 4.887, 10.525], [1.695, 7.016, 9.359], [9.113, 1.402, 10.117], [8.102, 4.674, 14.66], [5.237, 1.059, 13.445], [7.872, 6.982, 7.615], [10.147, 10.115, 5.513], [5.003, 0.852, 5.278], [7.883, 8.995, 12.46], [0.517, 8.071, 9.812], [0.218, 3.897, 7.534], [6.155, 2.368, 10.977], [3.319, 8.557, 11.637], [9.927, 5.966, 6.098], [1.153, 6.205, 8.097], [6.484, 6.751, 11.678], [7.592, 0.254, 5.287], [8.658, 4.818, 13.129], [3.555, 4.084, 8.042], [7.558, 1.623, 10.542], [9.327, 4.58, 15.732], [6.118, 3.778, 11.858], [0.677, 3.14, 11.118], [6.264, 4.364, 6.283], [6.342, 5.232, 11.079], [9.837, 10.446, 9.792], [10.379, 4.564, 11.132], [4.898, 4.13, 8.955], [9.996, 2.015, 11.361], [6.743, 2.852, 5.833], [3.355, 4.049, 6.416], [1.879, 3.272, 12.187], [0.94, 9.397, 7.666], [4.732, 4.597, 5.727], [8.635, 9.6, 5.815], [7.536, 8.398, 9.78], [4.567, 9.527, 21.907], [3.546, 9.552, 18.256], [0.646, 9.813, 17.599], [3.31, 2.544, 18.136], [0.195, 4.085, 17.015], [7.336, 0.781, 23.666], [2.038, 9.525, 21.701], [0.796, 2.528, 23.289], [7.335, 7.783, 23.678], [8.418, 4.321, 20.027], [7.335, 4.276, 23.673], [4.892, 4.281, 23.715], [4.544, 0.905, 18.338], [4.892, 7.775, 23.718], [4.571, 2.53, 21.902], [8.435, 7.722, 20.158], [8.512, 0.827, 20.04], [5.929, 4.323, 19.735], [0.424, 5.975, 17.826], [6.061, 0.705, 19.556], [6.04, 2.528, 23.295], [9.814, 9.527, 21.91], [4.533, 4.301, 18.242], [5.832, 6.096, 17.937], [7.202, 2.66, 19.565], [4.893, 0.78, 23.718], [7.286, 6.036, 21.717], [6.039, 9.527, 23.299], [3.037, 5.802, 13.756], [3.122, 7.755, 20.067], [9.654, 0.734, 18.31], [0.79, 6.028, 23.291], [1.921, 2.492, 19.623], [1.909, 9.569, 19.521], [3.242, 0.786, 20.064], [3.452, 7.778, 22.186], [6.035, 6.029, 23.299], [9.152, 7.978, 15.404], [0.766, 4.029, 19.142], [8.699, 7.779, 22.2], [5.858, 2.685, 17.839], [7.285, 9.529, 21.713], [7.273, 6.048, 19.603], [4.569, 6.03, 21.899], [10.148, 4.282, 23.72], [1.669, 4.446, 15.743], [2.089, 7.781, 23.664], [0.718, 7.88, 19.384], [9.815, 6.031, 21.905], [1.695, 5.966, 19.515], [7.226, 9.338, 19.582], [4.242, 4.658, 16.2], [3.455, 4.279, 22.183], [5.899, 7.684, 20.035], [3.173, 4.342, 20.003], [2.042, 2.53, 21.701], [5.393, 0.6, 16.495], [2.089, 4.275, 23.658], [4.552, 7.734, 18.555], [3.457, 0.778, 22.184], [8.703, 4.28, 22.198], [10.148, 0.779, 23.718], [9.818, 2.532, 21.906], [0.794, 9.525, 23.29], [8.33, 6.741, 17.797], [8.706, 0.779, 22.195], [2.088, 0.776, 23.654], [6.753, 0.88, 14.15], [10.126, 7.865, 17.633], [2.039, 6.034, 21.705], [10.146, 7.776, 23.722], [7.291, 2.534, 21.712], [8.741, 9.42, 18.205], [2.315, 7.003, 12.337], [8.714, 0.585, 15.943], [6.624, 8.857, 15.185], [7.099, 1.845, 16.177], [0.715, 0.819, 19.678], [8.369, 2.334, 17.881], [2.664, 3.365, 14.021], [1.425, 2.03, 14.579], [2.785, 10.25, 15.792], [3.038, 7.932, 9.098], [2.982, 6.071, 15.862], [6.148, 8.835, 17.855], [7.248, 3.336, 14.958], [4.535, 10.126, 13.662], [7.123, 5.911, 15.01], [1.056, 0.495, 15.743], [4.629, 9.527, 15.517], [6.927, 7.222, 16.436], [4.339, 2.293, 14.042], [5.396, 1.282, 11.864], [8.148, 9.788, 14.323], [3.145, 6.103, 18.07], [0.662, 7.395, 13.347]]}, "structure_after_r2SCAN": {"cell_angstrom": [10.5, 10.5, 29.0], "elements": "O O O O Si O O Si Si Si O O Si O O O O Si Si O O O O O Si Si O Si O O O O O Si Si Si O Si Si Si Si O O O O O O Si O O O O O O O O O O Si Si Si O O Si O O Si O O O Si O O O O O Hf O O Hf O O O O Hf O O O O O O O Hf O Hf O Hf O O Hf O O Hf Hf Hf Hf O Hf Hf O O Hf O O Hf O O O O O O Hf Hf O Hf O O O O O Hf Hf Hf O O Hf O Hf O O Hf O O O O Sn O O Zr O O Zr O O O Zr O O O O Zr Sn Zr O O Zr O O", "tags": "101101000001100010010001011001010111111110001101100101011110111010010001211112222122122111112211122211121112211212122121211121121212222212211222111111111111111111111111", "positions_angstrom": [[2.114, 6.006, 10.51], [8.428, 9.501, 7.424], [1.262, 2.669, 9.584], [0.46, 1.91, 17.066], [6.46, 1.243, 5.948], [9.108, 6.85, 11.33], [7.334, 5.438, 5.665], [0.918, 10.482, 6.462], [5.293, 10.36, 8.193], [8.407, 6.592, 6.123], [3.147, 2.494, 6.031], [4.272, 7.482, 15.862], [7.77, 7.778, 11.236], [2.041, 4.934, 6.001], [6.105, 4.55, 7.915], [6.341, 0.931, 7.54], [4.768, 9.997, 9.721], [0.314, 2.493, 8.275], [7.405, 8.448, 8.12], [2.076, 10.203, 9.94], [0.814, 1.424, 7.184], [8.409, 8.034, 5.293], [5.873, 8.886, 7.731], [5.033, 5.27, 10.095], [0.693, 5.272, 6.869], [0.118, 8.004, 14.465], [1.043, 7.51, 15.716], [3.574, 0.929, 6.076], [9.287, 2.164, 8.668], [5.302, 2.693, 9.59], [3.861, 0.274, 7.552], [-0.025, 9.629, 14.19], [2.281, 0.068, 5.564], [0.693, 9.606, 9.298], [3.378, 9.199, 10.077], [9.064, 5.233, 11.397], [7.849, 4.875, 10.348], [1.757, 7.028, 9.298], [9.15, 1.393, 10.112], [7.975, 4.552, 14.348], [5.199, 0.941, 13.271], [7.872, 6.982, 7.615], [10.147, 10.115, 5.513], [5.003, 0.852, 5.278], [7.942, 8.949, 12.336], [0.602, 8.072, 9.83], [0.218, 3.897, 7.534], [6.196, 2.35, 10.911], [3.337, 8.5, 11.566], [9.927, 5.966, 6.098], [1.153, 6.205, 8.097], [6.541, 6.704, 11.628], [7.592, 0.254, 5.287], [8.686, 4.713, 12.899], [3.555, 4.084, 8.042], [7.594, 1.575, 10.542], [9.1, 4.46, 15.508], [6.201, 3.752, 11.794], [0.736, 3.137, 11.068], [6.264, 4.364, 6.283], [6.383, 5.201, 11.009], [9.879, 10.439, 9.803], [10.435, 4.557, 10.945], [4.898, 4.13, 8.955], [10.032, 2.039, 11.339], [6.743, 2.852, 5.833], [3.355, 4.049, 6.416], [1.912, 3.299, 12.151], [0.94, 9.397, 7.666], [4.732, 4.597, 5.727], [8.635, 9.6, 5.815], [7.537, 8.41, 9.75], [4.37, 9.381, 21.525], [3.385, 9.402, 17.934], [0.484, 9.675, 17.294], [3.143, 2.379, 17.757], [-0.043, 3.955, 16.782], [7.138, 0.635, 23.285], [1.841, 9.379, 21.319], [0.598, 2.381, 22.907], [7.138, 7.637, 23.296], [8.228, 4.192, 19.652], [7.138, 4.13, 23.291], [4.695, 4.135, 23.333], [4.371, 0.756, 17.99], [4.695, 7.629, 23.336], [4.374, 2.383, 21.52], [8.261, 7.573, 19.758], [8.31, 0.69, 19.656], [5.727, 4.173, 19.382], [0.195, 5.84, 17.537], [5.876, 0.572, 19.203], [5.843, 2.382, 22.914], [9.617, 9.381, 21.528], [4.322, 4.139, 17.884], [5.61, 5.918, 17.576], [7.019, 2.538, 19.204], [4.696, 0.634, 23.336], [7.09, 5.89, 21.336], [5.842, 9.381, 22.917], [3.011, 5.734, 13.589], [2.928, 7.601, 19.708], [9.468, 0.607, 17.962], [0.593, 5.882, 22.91], [1.692, 2.315, 19.208], [1.714, 9.428, 19.169], [3.043, 0.658, 19.68], [3.255, 7.632, 21.805], [5.838, 5.882, 22.917], [9.098, 7.85, 15.143], [0.563, 3.918, 18.887], [8.502, 7.633, 21.818], [5.705, 2.566, 17.478], [7.088, 9.383, 21.332], [7.07, 5.892, 19.232], [4.372, 5.884, 21.517], [9.951, 4.135, 23.338], [1.399, 4.396, 15.504], [1.892, 7.635, 23.283], [0.534, 7.743, 19.069], [9.618, 5.885, 21.524], [1.501, 5.822, 19.196], [7.034, 9.195, 19.211], [3.917, 4.423, 15.82], [3.258, 4.133, 21.802], [5.714, 7.53, 19.68], [2.988, 4.186, 19.613], [1.845, 2.384, 21.319], [5.313, 0.456, 16.201], [1.892, 4.129, 23.276], [4.358, 7.582, 18.226], [3.26, 0.632, 21.802], [8.506, 4.134, 21.816], [9.952, 0.633, 23.336], [9.621, 2.385, 21.524], [0.597, 9.379, 22.909], [8.102, 6.582, 17.434], [8.509, 0.633, 21.814], [1.892, 0.63, 23.273], [6.722, 0.734, 13.945], [9.901, 7.723, 17.362], [1.842, 5.888, 21.323], [9.949, 7.63, 23.34], [7.094, 2.388, 21.33], [8.549, 9.289, 17.844], [2.333, 6.93, 12.184], [8.66, 0.528, 15.744], [6.54, 8.7, 14.927], [6.969, 1.775, 15.872], [0.505, 0.642, 19.384], [8.259, 2.295, 17.555], [2.726, 3.306, 14.007], [1.444, 1.946, 14.447], [2.716, 10.09, 15.519], [3.081, 7.959, 9.016], [2.709, 6.006, 15.617], [5.947, 8.69, 17.51], [7.114, 3.213, 14.594], [4.495, 10.005, 13.412], [6.966, 5.783, 14.615], [1.008, 0.385, 15.503], [4.566, 9.374, 15.249], [6.688, 7.015, 16.089], [4.358, 2.147, 13.965], [5.362, 1.265, 11.722], [8.121, 9.674, 14.182], [2.962, 5.962, 17.743], [0.643, 7.3, 13.127]]}, "run_times": ["melt and quench of 2 cells with the learned potential PET-MAD, 64 runs (168 atoms): 4,384 to 7,392 s each on 4 vCPUs (AMD EPYC).", "r²SCAN relaxation, 128 runs (168 atoms): 112 to 1,447 s each on 16 vCPUs (AMD EPYC, Intel Xeon).", "HSE06 single point, 4 runs (168 atoms): 461 to 690 s each on 16 vCPUs (AMD EPYC, Intel Xeon)."]}